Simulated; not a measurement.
{"formula": "ScZr11", "space_group": "P6/mmm", "property": "electric field gradients and quadrupole couplings", "method": {"name": "r²SCAN", "program": "dft", "known_error": "In our tests on 74 crystals, 83 quadrupole couplings of various elements lay typically 10% from the measured ones, and within 25% four times in five, though small ones can be far off."}, "notes": ["The gradients are for atoms at rest. Vzz is the tensor's principal value of largest size. A coupling is the size of eQVzz/h, for the isotope's tabulated quadrupole moment Q (Stone, IAEA, INDC(NDS)-0833, 2021). A site's number counts its element's sites in the structure's order."], "caution": "Some of these results are doubtful; see the notes after them.", "values": {"sites": {"Sc": {"Vzz_1e21_V_per_m2": 1.15, "asymmetry": 0.0, "Vzz_axis": "along c (towards a neighbouring Sc)", "isotope": "45Sc", "quadrupole_coupling_size_MHz": 6.1, "highest_NQR_line_MHz": 1.31}, "Zr1": {"Vzz_1e21_V_per_m2": -2.62, "asymmetry": 0.0, "isotope": "91Zr", "quadrupole_coupling_size_MHz": 11.2, "highest_NQR_line_MHz": 3.35}, "Zr2": {"Vzz_1e21_V_per_m2": 11.5, "asymmetry": 0.35, "isotope": "91Zr", "quadrupole_coupling_size_MHz": 49.0, "highest_NQR_line_MHz": 14.4}, "Zr3": {"Vzz_1e21_V_per_m2": -3.97, "asymmetry": 0.59, "isotope": "91Zr", "quadrupole_coupling_size_MHz": 16.9, "highest_NQR_line_MHz": 4.79}}}, "structure": {"cell": {"a": 10.136, "c": 3.154}, "sites": [["Sc", "1a", 0, 0, 0], ["Zr", "2c", "1/3", "2/3", 0], ["Zr", "3f", 0.5, 0, 0], ["Zr", "6m", 0.1723, 0.3446, 0.5]], "relaxed_in": "r²SCAN", "starting_structure": "a calculated one from the Alexandria database"}, "ground_state": {"method": "r²SCAN", "program": "dft", "energy_above_hull_meV_per_atom": 60, "magnetic_order": "none"}, "notes_on_the_results": {"notes": ["At Zr1, Zr2 and Zr3, a coarser mesh of k-points may change the gradient by up to a quarter, or by 0.04 × 10²¹ V/m² where it is small."]}, "run_times": {"this_property": ["r²SCAN single point with electric field gradients (12 atoms, 980 k-points): 18 s on 16 vCPUs (AMD EPYC).", "r²SCAN single point with electric field gradients (12 atoms, 400 k-points): 25 s on 4 vCPUs (AMD EPYC).", "Together these used 6.5 vCPU-minutes."]}}